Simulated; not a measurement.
{"formula": "BiTeI", "space_group": "P2_1/m", "property": "point defect", "of": {"defect": "Te on I's site"}, "method": {"name": "DD-RSH-CAM supercell at one k-point, with the atoms held where r²SCAN+rVV10 left them after a search in PBEsol, and corrected for its size", "program": "VASP 6.6.1, with our DFT code for the band gap and the permittivities, and pydefect 0.10.1 for the correction"}, "notes": ["Charges from +1 to −1 were calculated, in a supercell of 48 atoms whose images lie 13.5 Å apart. There, at one mean-value k-point, away from Γ, VASP relaxed ten defect structures with PBEsol, and then, with r²SCAN+rVV10, the best at each charge that the defect held. A relaxation stops, often at its first step in the second functional, once it is predicted to gain under 4 meV more in the first or 8 meV in the second, and that gain is counted. One that runs out of steps may have up to 50 meV left. The size correction (after Kumagai and Oba) uses a static permittivity of 8 to 36 by axis.", "Only the nearest neighbours are listed, so longer bonds may be left out.", "The remaining notes are on the crystal's structure and ground state.", "Without spin–orbit coupling, the gap in r²SCAN+rVV10 of a compound of Pb, Bi or Po can be far wider than the real one, as it is in PbTe and Bi₂Te₃.", "With spin–orbit coupling a gap in r²SCAN+rVV10 is usually too narrow, so it needn't be nearer the real one than the gap without."], "structure": {"cell": {"a": 6.97, "b": 4.36, "c": 7.677, "beta": 90.81}, "sites": [["Bi", "2e", 0.0129, 0.25, 0.2288], ["Te", "2e", 0.7359, 0.25, 0.9208], ["I", "2e", 0.273, 0.25, 0.5887]], "relaxed_in": "r²SCAN+rVV10", "starting_structure": "a calculated one from the Alexandria database"}, "values": {"host_band_gap_eV": 1.81, "stable_charges": [0, -1], "further_charges_may_be_stable": true, "transition_levels": [{"charges": "0/-1", "above_valence_band_eV": 0.25, "below_conduction_band_eV": 1.56}]}, "ground_state": {"method": "r²SCAN+rVV10", "program": "our DFT code", "energy_above_hull_meV_per_atom": 10, "magnetic_order": "none"}, "notes_on_the_results": {"notes": ["VASP then ran DD-RSH-CAM on two of the defect's structures and on the perfect cell, with the atoms held. Those are the states that were stable in r²SCAN or might become so, and the hybrid hasn't tested any other charge. The valence-band top is the perfect cell's highest level, moved by r²SCAN's step from its k-point to the true top, and the gap of 1.8 eV is DD-RSH-CAM's by our DFT code. These values leave out spin–orbit coupling, which narrows the ground state's gap by 1.02 eV. DD-RSH-CAM's share of exact exchange falls from 100% at short range to 10% at long range, which is the inverse of the crystal's electronic permittivity, and is half way between at 0.4 Å.", "As the Fermi level rises through the gap, the defect's charge goes from 0 to −1. (0/−1) lies 0.25 eV above the valence-band top and 1.56 eV below the conduction-band bottom. No positive state was found to be stable in the gap (but no starting structure put a second hole into the first one's distortion).", "Counting from the valence-band top, the study from r²SCAN+rVV10's energies, in HSE06's gap of 1.7 eV, has (0/−1) at 0.23 eV. That puts (0/−1) 1.50 eV below HSE06's conduction-band bottom. That study's energy at a charge of 0 isn't plain r²SCAN's, whose self-interaction tends to spread a carrier. The trapped hole's energy is taken from its orbital, as calculated in the same structure without that carrier.", "At a charge of −1, it has 3 Bi at 3.09 Å, where I had 3 Bi at 3.28 Å. At a charge of 0, with one unpaired electron and 58% of the atoms' spin on two Te, it has 3 Bi at 3.05 to 3.16 Å, where I had 3 Bi at 3.28 Å.", "The remaining notes are on the crystal's structure and ground state.", "The crystal lies 10 meV per atom above another structure of this formula, one from the Materials Project in space group P3m1."], "on_the_method": {"known_error": "This sort of defect wasn't checked systematically, but donors' levels deeper than 0.1 eV were 0.4 eV from measured ones on average, and anion vacancies' 0.2 eV."}}, "run_times": {"this_property": ["Our DFT code, r²SCAN DFPT permittivity and Born charges with their ground state (6 atoms, 72 k-points, 270-point k-mesh for the density and further k-points of its own for the field's response): 38 s on 16 vCPUs (AMD EPYC).", "Our DFT code, RPA@r²SCAN dielectric matrix at one q-point with its ground state (6 atoms, 2 k-points, 973 empty bands, 150 eV screening cutoff): 10 s on 16 vCPUs (AMD EPYC).", "Our DFT code, DD-RSH-CAM single point (6 atoms, 72 k-points): 2.4 min on 16 vCPUs (Intel Xeon).", "Our DFT code, DD-RSH-CAM's screened stand-in single point with band energies (6 atoms, 72 k-points, bands at 6 k-points): 2.8 min on 16 vCPUs (Intel Xeon).", "Our DFT code, r²SCAN single point, 2 runs (6 atoms): 10 s (48 k-points) and 14 s (168 k-points) on 4 vCPUs (Intel Xeon).", "Our DFT code, r²SCAN single point with band energies, 4 runs (6 atoms): from 11 s (105 k-points, bands at 4 k-points) to 26 s (48 k-points, bands at 95 k-points) on 4 vCPUs (Intel Xeon), summing to 65 s.", "Our DFT code, HSE06 single point with band energies (6 atoms, 48 k-points, bands at 5 k-points): 60 s on 16 vCPUs (AMD EPYC).", "Our DFT code, r²SCAN DFPT Γ-point phonons, permittivity and Born charges with their ground state (6 atoms, 72 k-points, 270-point k-mesh for the density and further k-points of its own for the field's response): 55 s on 16 vCPUs (AMD EPYC).", "pydefect, finite-size charge corrections, 13 runs: 2 to 5 s each on 4 vCPUs, summing to 51 s.", "Its runs, timed or not, include those on the perfect crystal, and the semilocal search for the defect's structures."]}}